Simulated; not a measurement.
{"defect": "C in place of Si", "place": "2.1 Å into the amorphous SiO₂ from interface 2, 4H-SiC(11-20) under SiO₂", "stack": "SiO₂ on 4H-SiC(11-20)", "series": ["C on the Si site of amorphous SiO₂ in a stack of SiO₂ on 4H-SiC(11-20), by its depth at interface 2, 4H-SiC(11-20) under SiO₂"], "model": "The clean cell has 247 atoms and is 10.7 × 10.1 Å in the plane. It repeats 15 Å of 4H-SiC and 11 Å of amorphous SiO₂, with no vacuum. In the plane the 4H-SiC has r²SCAN's lattice constant (a = 3.078 Å). The film is one small, fully bonded network of about 2.2 g/cm³, which stands in for the glass. Interface 1 has seven Si–O, four C–Si and three C–O bonds to the film. Interface 2 has seven Si–O, five C–Si and two C–O bonds to the film. The cell is one of 48 networks that were annealed by switching bonds under a model of springs, with four H atoms on chosen sorts of site. The learned potential PET-MAD relaxed the lowest, and r²SCAN chose among eight for a low energy, a clean gap, a small field in the channel and a usual density. The cell was aged until 47 anneals and pushes with PET-MAD proposed nothing that r²SCAN put 0.01 eV lower. r²SCAN then relaxed its atoms and its period. A real interface has many local structures, and this is only one.", "method": "Plane-wave PAW DFT in our DFT code, with waves that fade out about a cutoff of 510 eV and end at 561, the one k-point (¼, ¼, ¼) and 0.01 eV of Gaussian smearing. The meta-GGA r²SCAN and the screened hybrid HSE06 each relaxed all the atoms, at a fixed lattice. The learned potential PET-MAD, which knows no charge, relaxed 48 starts near this site and proposed 20 forms. Rough neutral single points, and then the relaxed states' orbitals, suggested which charges could be stable with the Fermi level between about -1.6 and 4.7 eV on HSE06's scale below. No charge past ±4 was tried, nor past ±2 in a cell that differs from the clean one only by an O atom or an added H. r²SCAN relaxed the likeliest forms, and some that were built by rule, with the charge +4, +3, +2, +1, 0, −1 or −2. In each charge that it held, it also relaxed any new form among the lowest two that another learned potential found from those forms and 32 or more distortions. That search had two rounds, whose starts and forms are counted together, repeats included. The second had more and other distortions, and handed up to twice as many forms to r²SCAN. In the end each charge's Gaussian was moved across the layers from the defect's centre, by its fitted dipole over that charge and by 4 Å at most. The dipole was fitted again there, and that correction is the one used unless it gave a lower energy. The forms were then ranked again. HSE06 relaxed the lowest of them and further starts, with the charge +2, +1, 0, −1 or −2. Each charge's lowest state was then solved again, in every functional, with a free spin and a search for lower electronic states. A charge counts only if it stays at the defect. Its periodic images are removed by this study's own solution of Komsa and Pasquarello's model, with a Gaussian charge and a fitted dipole between layers of calculated permittivity, lined up at the far atoms. As a check, HSE06 relaxed each state again in a cell of twice the area, without that search. A layer's band edges are calculated apart, in the same functional on a k-mesh, and lined up by the potential at its inner atoms. They are the bulk material's, and lack a thin layer's confinement, though a monolayer's are those of the lone sheet. A crystal's have r²SCAN's shift from spin–orbit coupling, which nothing else has, and a glass's lie in the tails of its bands. No energy has vibrations or temperature.", "known_errors": "Against 10 measured levels of dangling bonds at Si and SiC under SiO₂, HSE06 was 0.58 eV off on average (28% of the gap). That failed our check, as it did no better between like cases than predicting no change. On Si its +1/0 levels were on average 0.31 eV too low (28%), and its 0/−1 levels 0.13 eV too high (12%). On SiC those of a C adatom over a second-layer C, which may not be the measured centre, were 2.01 eV too high (62%). On the hollow site, which was tried afterwards, its +1/0 level was 0.43 eV too low (13%), and its 0/−1 level 0.92 eV too high (28%). Against 46 measured levels of main-group defects in bulk crystals, placed in the middle of such stacks' channels, HSE06 gave a value for 43, and was 0.13 eV off on average (7% of the gap). That missed our marks, but beat predicting no change between like cases. Against 24 measured levels of transition metals placed likewise, HSE06 was 0.18 eV off on average (13% of the gap). That passed our check. Against 9 measured levels in insulators, which are less surely assigned, HSE06 gave a value for 7, and was 0.54 eV off on average (8% of the insulator's calculated gap), mostly too low. That missed our marks, but beat predicting no change between like cases. Against 36 measured valence offsets at insulators, HSE06 was 0.73 eV off on average (36% of their size), mostly too low. That missed our marks, but beat predicting no change between like cases. HSE06's isotropic hyperfine couplings were a median of 22% from 9 measured ones. That missed our marks, but beat predicting no change between like cases. A 4×4 k-mesh moved r²SCAN's formation energies of seven defects by up to 0.03 eV (about 1%) in a stack on Si that is 12 Å wide, and a Si vacancy's by 0.18 eV (about 5%) in one of 11 Å. The search for forms had one round unless the method says two, and it can miss a lower one, above all in a glass. After one round, a harder search put some charge over 0.1 eV lower in r²SCAN in 18 of 70 random defects, by 0.55 eV on average (19% of those formation energies) and up to 1.3. After two, a third round did so in 8 of 50 others, by 0.47 eV on average (23% of those formation energies) and up to 1.0. A state with fewer than two unpaired electrons had our DFT code's light search for lower electronic states, and its standard one lowered none of 180 such states. In 139 defects, VASP's r²SCAN levels on the same structures differed by 0.02 eV on average (0.8% of the first layer's HSE06 gap).", "notes": ["In HSE06 these atoms have left their sites in the clean stack, by up to 2.2 Å: in charge −1, O214; in charge −2, C248 and O214. The energies and levels of such a charge include that rearrangement.", "In charge −2 the atoms ended in different forms in HSE06 and r²SCAN, so part of their difference is one of structure.", "In HSE06's charge −2 the defect's rebonding has left C14 short of a bond, about 4 Å away and 0.8 Å into the 4H-SiC from interface 2, 4H-SiC(11-20) under SiO₂. A carrier on such an atom counts as staying at the defect, but the place given doesn't follow it there.", "In HSE06's charge −1 and −2 one of the interface's own C–O bonds has broken (C14–O214), which takes up to two electrons. A level that breaks it may be the stack's own, and not the defect's.", "The defect may have further levels in its own layer's wider gap, since a charge whose orbital lies in the bands of 4H-SiC can't be kept on it here.", "In charge −2 it lies 3.6 Å into the amorphous SiO₂ from interface 2, 4H-SiC(11-20) under SiO₂."], "conventions": "Edges, levels and orbitals count from each functional's own valence edge of 4H-SiC, where that layer comes nearest to the defect. A formation energy has the Fermi level there, and exchanges atoms with graphite and Si. A solid element has its r²SCAN structure, a dense k-mesh, and no spin unless it's Cr, Mn, Fe, Co or Ni. Atoms keep their numbers in the clean stack. The near atoms' places count from the defect's centre, with z across the layers. Each is at its periodic image nearest that, so a bond may cross the cell's edge. An IAO charge is an atom's charge in our DFT code's intrinsic atomic orbitals. A distortion includes any shift of whole layers against each other, which so small a cell can exaggerate.", "the_site_in_the_clean_stack_in_HSE06": {"atoms": [{"atom": "Si178", "bonds_angstrom": ["O 1.614", "O 1.615", "O 1.622", "O 1.645"], "bond_angles_degrees": [101.1, 103.1, 107.7, 109.6, 111.7, 122.0], "iao_charge": 1.8}]}, "band_edges_eV": {"HSE06": {"4H-SiC": {"valence": 0.0, "conduction": 3.13}, "amorphous SiO₂": {"valence": -2.15, "conduction": 5.32}}, "HISS": {"4H-SiC": {"valence": 0.0, "conduction": 3.67}, "amorphous SiO₂": {"valence": -2.47, "conduction": 6.07}}, "TASK": {"4H-SiC": {"valence": 0.0, "conduction": 2.96}, "amorphous SiO₂": {"valence": -1.97, "conduction": 6.53}}, "r²SCAN": {"4H-SiC": {"valence": 0.0, "conduction": 2.6}, "amorphous SiO₂": {"valence": -1.73, "conduction": 4.63}}, "G₀W₀ from HSE06, in the bulk crystal, on HSE06's scale, with no like correction to the defect's levels": {"known_error": "G₀W₀'s edges aren't shown to be better than the hybrids'. It has no vertex terms or vibrations, its gap of Si is 1.41 eV, or 26% over the 1.12 measured at room temperature, and a start from r²SCAN made seven crystals' gaps 6 to 15% narrower.", "4H-SiC": {"valence": -0.68, "conduction": 3.01}}}, "lowest held charges as the Fermi level rises through the gap of 4H-SiC": {"HSE06": ["+2", "+1", "0", "−1", "−2"], "HISS": ["+2", "+1", "0", "−1", "−2"], "TASK": ["+1", "−1", "−2"], "r²SCAN": ["+1", "0", "−1", "−2"]}, "charge_transition_levels": [{"charges": "+2/+1", "eV": {"HSE06": 0.37, "HISS": 0.69, "TASK": -0.06, "r²SCAN": -0.09}, "against 4H-SiC": {"in the gap": ["HSE06", "HISS"], "under the valence edge": ["TASK", "r²SCAN"]}, "in_HSE06": {"both_charges_can_be_the_lowest": true, "mass_weighted_distortion_angstrom_root_u": 4.8, "note": "The two charges differ in their bonds, so the distortion and any relaxation energy include that rebonding, which may have a barrier.", "from the edges of 4H-SiC, eV": {"over_valence": 0.37, "under_conduction": 2.76}, "from the edges of amorphous SiO₂, eV": {"over_valence": 2.52, "under_conduction": 4.95}, "eV in a cell of twice the area": 0.3}}, {"charges": "+1/0", "eV": {"HSE06": 1.06, "HISS": 1.23, "TASK": 1.17, "r²SCAN": 0.7}, "against 4H-SiC": {"in the gap": ["HSE06", "HISS", "TASK", "r²SCAN"]}, "in_HSE06": {"both_charges_can_be_the_lowest": true, "mass_weighted_distortion_angstrom_root_u": 7.8, "note": "The two charges differ in their bonds, so the distortion and any relaxation energy include that rebonding, which may have a barrier.", "from the edges of 4H-SiC, eV": {"over_valence": 1.06, "under_conduction": 2.07}, "from the edges of amorphous SiO₂, eV": {"over_valence": 3.22, "under_conduction": 4.26}, "at the fixed atoms of charge +1": {"vertical_level_eV": 2.05, "relaxation_energy_eV": 0.98}, "eV in a cell of twice the area": 1.03}}, {"charges": "0/−1", "eV": {"HSE06": 1.89, "HISS": 2.3, "TASK": 0.46, "r²SCAN": 1.12}, "against 4H-SiC": {"in the gap": ["HSE06", "HISS", "TASK", "r²SCAN"]}, "in_HSE06": {"both_charges_can_be_the_lowest": true, "mass_weighted_distortion_angstrom_root_u": 12.1, "note": "The two charges differ in their bonds, so the distortion and any relaxation energy include that rebonding, which may have a barrier.", "from the edges of 4H-SiC, eV": {"over_valence": 1.89, "under_conduction": 1.24}, "from the edges of amorphous SiO₂, eV": {"over_valence": 4.04, "under_conduction": 3.43}, "eV in a cell of twice the area": 1.8}}, {"charges": "−1/−2", "eV": {"HSE06": 2.46, "HISS": 2.91, "TASK": 1.89, "r²SCAN": 1.97}, "against 4H-SiC": {"in the gap": ["HSE06", "HISS", "TASK", "r²SCAN"]}, "in_HSE06": {"both_charges_can_be_the_lowest": true, "mass_weighted_distortion_angstrom_root_u": 12.6, "note": "The two charges differ in their bonds, so the distortion and any relaxation energy include that rebonding, which may have a barrier.", "from the edges of 4H-SiC, eV": {"over_valence": 2.46, "under_conduction": 0.67}, "from the edges of amorphous SiO₂, eV": {"over_valence": 4.61, "under_conduction": 2.86}, "at the fixed atoms of charge −1": {"vertical_level_eV": 3.08, "relaxation_energy_eV": 0.62}, "eV in a cell of twice the area": 2.6}}], "U = E(q+1) + E(q−1) − 2E(q), in eV, by q": {"+1": {"HSE06": 0.69, "HISS": 0.54, "TASK": 1.23, "r²SCAN": 0.79}, "0": {"HSE06": 0.83, "HISS": 1.07, "TASK": -0.71, "r²SCAN": 0.43}, "−1": {"HSE06": 0.57, "HISS": 0.61, "TASK": 1.44, "r²SCAN": 0.84}}, "charge_states": [{"charge": "+2", "formation_energy_eV": {"HSE06": 5.75, "HISS": 5.65, "r²SCAN": 6.89}, "in_HSE06": {"net_spin_moment_mu_B": 0, "atoms": [{"atom": "C248", "bonds_angstrom": {"O208": 1.27, "O244": 1.27, "O209": 1.281}, "bond_angles_degrees": [118.1, 119.8, 122.1], "iao_charge": 0.83}, {"atom": "C14", "bonds_angstrom": {"O214": 1.267, "Si13": 1.906, "Si27": 1.924}, "bond_angles_degrees": [108.3, 123.4, 128.0], "iao_charge": -0.08, "iao_charge_in_the_clean_stack": -0.57}, {"atom": "Si15", "bonds_angstrom": {"O235": 1.603, "O214": 1.803, "C16": 1.844, "C32": 1.875}, "bond_angles_degrees": [87.8, 93.0, 106.2, 117.8, 120.6, 127.5], "iao_charge": 1.42, "iao_charge_in_the_clean_stack": 1.26}], "new_bonds_angstrom": {"Si15–O214": 1.8, "O208–C248": 1.27, "O209–C248": 1.28, "O244–C248": 1.27}, "broken_bonds_angstrom": {"C14–Si15": 2.47}, "largest_move_of_a_host_atom_angstrom": {"within 5 Å": 1.04, "beyond": 0.5}, "included_correction_for_periodic_images_eV": 0.52, "near_atoms_angstrom": {"C248": [0.6, 0.35, -0.79], "O209": [-0.66, 0.35, -1.01], "O208": [1.19, 1.32, -0.23], "O244": [1.27, -0.67, -1.17], "O214": [-0.11, 0.05, 2.16], "O235": [1.99, -0.78, 1.46], "Si173": [-1.83, 1.56, -1.34], "H164": [-1.04, 2.19, 1.64], "C14": [-0.58, -0.85, 2.92], "Si15": [1.62, 0.25, 2.64], "O224": [-2.47, 2.03, 0.05], "Si188": [1.97, -2.2, -1.37], "Si166": [1.66, 2.72, 0.69], "O228": [-3.11, -0.83, 1.52], "O195": [-1.04, 2.69, -2.12], "C16": [1.53, 2.09, 2.54], "Si13": [-0.4, -2.74, 2.74], "Si27": [-1.34, 0.0, 4.47], "C32": [2.26, -0.52, 4.22]}}, "change of HSE06's formation energy in a cell of twice the area, eV": 0.13}, {"charge": "+1", "formation_energy_eV": {"HSE06": 6.13, "HISS": 6.35, "r²SCAN": 6.8}, "in_HSE06": {"net_spin_moment_mu_B": 1, "atoms": [{"atom": "C248", "bonds_angstrom": {"O208": 1.264, "O244": 1.273, "O209": 1.278}, "bond_angles_degrees": [117.4, 120.3, 122.2], "iao_charge": 0.83}, {"atom": "O214", "bonds_angstrom": {"C14": 1.318}, "iao_charge": -0.43, "iao_charge_in_the_clean_stack": -0.66}], "new_bonds_angstrom": {"O208–C248": 1.26, "O209–C248": 1.28, "O244–C248": 1.27}, "largest_move_of_a_host_atom_angstrom": {"within 5 Å": 0.63, "beyond": 0.41}, "hirshfeld_spins": {"O214": 0.53, "C14": 0.17, "Si15": 0.09}, "hyperfine_couplings_MHz": [{"atom": "O214", "isotope": "O-17", "isotropic": -41.7, "principal_values": [-230.7, 51.2, 54.3]}, {"atom": "Si15", "isotope": "Si-29", "isotropic": -136.9, "principal_values": [-170.6, -121.0, -119.1]}, {"atom": "Si27", "isotope": "Si-29", "isotropic": -40.9, "principal_values": [-56.4, -34.0, -32.4]}, {"atom": "C14", "isotope": "C-13", "isotropic": -14.5, "principal_values": [-34.9, -29.1, 20.6]}], "localised_orbitals": [{"eV": 1.79, "spin": "down", "filling": 0.0, "share_on_the_near_atoms": 0.47, "largest_shares": {"O214": 0.43, "C14": 0.17, "Si15": 0.09}}], "included_correction_for_periodic_images_eV": 0.16, "near_atoms_angstrom": {"C248": [0.49, 0.31, -0.8], "O209": [-0.75, 0.33, -1.11], "O208": [1.06, 1.29, -0.23], "O244": [1.17, -0.71, -1.15], "O214": [-0.75, -0.12, 1.64], "O235": [1.92, -0.75, 1.51], "Si173": [-1.89, 1.58, -1.35], "C14": [-0.37, -0.7, 2.76], "H164": [-1.13, 2.25, 1.68], "Si15": [1.41, 0.08, 2.81], "Si166": [1.59, 2.62, 0.74], "Si188": [1.93, -2.21, -1.33], "O224": [-2.5, 2.07, 0.03], "C16": [1.42, 1.97, 2.58], "O195": [-1.1, 2.69, -2.15], "O228": [-3.24, -0.82, 1.44], "Si13": [-0.34, -2.62, 2.75]}}, "change of HSE06's formation energy in a cell of twice the area, eV": 0.06}, {"charge": "0", "formation_energy_eV": {"HSE06": 7.19, "HISS": 7.58, "r²SCAN": 7.49}, "in_HSE06": {"net_spin_moment_mu_B": 0, "atoms": [{"atom": "C248", "bonds_angstrom": {"O209": 1.368, "O244": 1.375, "O208": 1.389, "O214": 1.444}, "bond_angles_degrees": [102.1, 105.5, 109.7, 110.1, 113.7, 115.0], "iao_charge": 0.8}], "new_bonds_angstrom": {"O208–C248": 1.39, "O209–C248": 1.37, "O214–C248": 1.44, "O244–C248": 1.37}, "largest_move_of_a_host_atom_angstrom": {"within 5 Å": 0.48, "beyond": 0.25}, "included_correction_for_periodic_images_eV": 0.0, "near_atoms_angstrom": {"C248": [0.0, 0.0, 0.0], "O209": [-1.05, 0.19, -0.86], "O244": [0.68, -1.09, -0.49], "O208": [0.82, 1.12, -0.01], "O214": [-0.67, -0.21, 1.26], "C14": [-0.21, -0.67, 2.59], "O235": [2.19, -0.6, 1.55], "Si173": [-1.95, 1.47, -1.3], "Si166": [1.45, 2.43, 0.75], "H164": [-1.11, 2.16, 1.71], "Si188": [1.66, -2.24, -1.08], "Si15": [1.47, 0.09, 2.81], "O224": [-2.58, 2.19, -0.01], "O195": [-1.11, 2.48, -2.19], "C16": [1.43, 1.97, 2.64], "O228": [-3.23, -0.83, 1.44], "Si13": [-0.3, -2.59, 2.69]}}, "change of HSE06's formation energy in a cell of twice the area, eV": 0.03, "higher_forms_without_the_electronic_search": {"HSE06": [{"eV_higher": 0.5, "net_spin_moment_mu_B": 0, "new_bonds_angstrom": {"Si15–O208": 1.7, "O209–C248": 1.31, "O214–C248": 1.2, "O244–C248": 1.33}, "broken_bonds_angstrom": {"C14–O214": 2.85, "Si15–C32": 2.87}}], "r²SCAN": [{"eV_higher": 0.13, "net_spin_moment_mu_B": 0, "new_bonds_angstrom": {"Si15–O208": 1.71, "O209–C248": 1.32, "O214–C248": 1.2, "O244–C248": 1.34}, "broken_bonds_angstrom": {"C14–O214": 2.82, "Si15–C32": 2.99}}, {"eV_higher": 0.17, "net_spin_moment_mu_B": 0, "new_bonds_angstrom": {"Si13–O214": 1.72, "O208–C248": 1.26, "O209–C248": 1.29, "O244–C248": 1.28}}, {"eV_higher": 0.34, "net_spin_moment_mu_B": 0, "new_bonds_angstrom": {"Si15–O214": 1.86, "O208–C248": 1.27, "O209–C248": 1.29, "O244–C248": 1.28}}, {"eV_higher": 0.43, "net_spin_moment_mu_B": 0, "new_bonds_angstrom": {"Si13–O214": 1.62, "O208–C248": 1.26, "O209–C248": 1.29, "O244–C248": 1.28}, "broken_bonds_angstrom": {"Si13–C14": 2.57}}, {"eV_higher": 1.07, "net_spin_moment_mu_B": 2, "new_bonds_angstrom": {"O209–C248": 1.33, "O214–C248": 1.2, "O244–C248": 1.34}, "broken_bonds_angstrom": {"C14–O214": 2.83}}, {"eV_higher": 1.12, "net_spin_moment_mu_B": 0, "new_bonds_angstrom": {"O209–C248": 1.32, "O214–C248": 1.21, "O244–C248": 1.33}, "broken_bonds_angstrom": {"C14–O214": 2.58}}]}}, {"charge": "−1", "formation_energy_eV": {"HSE06": 9.08, "HISS": 9.88, "r²SCAN": 8.62}, "in_HSE06": {"net_spin_moment_mu_B": 1, "atoms": [{"atom": "C248", "bonds_angstrom": {"O214": 1.193, "O209": 1.32, "O244": 1.335}, "bond_angles_degrees": [111.0, 124.3, 124.7], "iao_charge": 0.76}, {"atom": "C14", "bonds_angstrom": {"Si27": 1.852, "Si15": 1.855, "Si13": 1.885}, "bond_angles_degrees": [112.7, 121.4, 122.0], "iao_charge": -0.88, "iao_charge_in_the_clean_stack": -0.57}, {"atom": "O214", "bonds_angstrom": {"C248": 1.193}, "iao_charge": -0.49, "iao_charge_in_the_clean_stack": -0.66}, {"atom": "Si15", "bonds_angstrom": {"O235": 1.606, "O208": 1.725, "C14": 1.855, "C16": 1.9}, "bond_angles_degrees": [85.2, 96.4, 98.3, 118.1, 126.9, 132.9], "iao_charge": 1.43, "iao_charge_in_the_clean_stack": 1.26}, {"atom": "C32", "bonds_angstrom": {"Si47": 1.803, "Si31": 1.811, "Si19": 1.814}, "bond_angles_degrees": [108.9, 112.0, 112.1], "iao_charge": -1.12, "iao_charge_in_the_clean_stack": -1.09}], "new_bonds_angstrom": {"Si15–O208": 1.72, "O209–C248": 1.32, "O214–C248": 1.19, "O244–C248": 1.34}, "broken_bonds_angstrom": {"C14–O214": 2.87, "Si15–C32": 2.92}, "largest_move_of_a_host_atom_angstrom": {"within 5 Å": 1.61, "beyond": 0.22}, "hirshfeld_spins": {"C14": 0.53, "C32": 0.14}, "hyperfine_couplings_MHz": [{"atom": "C14", "isotope": "C-13", "isotropic": 65.7, "principal_values": [5.7, 5.9, 185.5]}, {"atom": "C32", "isotope": "C-13", "isotropic": 83.1, "principal_values": [67.8, 68.0, 113.6]}, {"atom": "Si13", "isotope": "Si-29", "isotropic": 38.5, "principal_values": [37.1, 38.0, 40.5]}, {"atom": "Si27", "isotope": "Si-29", "isotropic": 31.9, "principal_values": [31.2, 31.3, 33.3]}], "localised_orbitals": [{"eV": 3.25, "spin": "down", "filling": 0.0, "share_on_the_near_atoms": 0.54, "largest_shares": {"C14": 0.48, "C32": 0.13}}], "included_correction_for_periodic_images_eV": 0.08, "near_atoms_angstrom": {"C248": [-0.21, -0.69, -0.88], "O214": [-0.68, -1.25, 0.06], "O208": [0.88, 1.23, 0.46], "O209": [-0.8, 0.31, -1.51], "O244": [0.94, -1.01, -1.46], "Si15": [1.03, 0.41, 1.97], "O235": [1.93, -0.8, 1.43], "Si173": [-1.95, 1.48, -1.38], "C14": [-0.27, -0.59, 2.83], "H164": [-1.09, 2.17, 1.78], "O224": [-2.46, 2.01, 0.04], "Si166": [1.54, 2.69, 0.82], "Si188": [1.91, -2.36, -1.34], "O228": [-3.21, -0.79, 1.45], "Si13": [-0.31, -2.47, 2.72], "O195": [-1.28, 2.65, -2.24], "C16": [1.45, 2.13, 2.67], "Si27": [-1.17, 0.06, 4.31], "C32": [2.36, -0.56, 4.38], "Si31": [2.37, -2.37, 4.32], "Si19": [4.07, 0.04, 4.31], "Si47": [1.48, 0.07, 5.83]}}, "change of HSE06's formation energy in a cell of twice the area, eV": -0.06, "higher_forms_without_the_electronic_search": {"HSE06": [{"eV_higher": 0.13, "net_spin_moment_mu_B": 1, "new_bonds_angstrom": {"Si188–O214": 1.65, "O209–C248": 1.33, "O214–C248": 1.32, "O244–C248": 1.2}, "broken_bonds_angstrom": {"C14–O214": 3.96, "Si188–O244": 3.13}}], "r²SCAN": [{"eV_higher": 0.08, "net_spin_moment_mu_B": 1, "new_bonds_angstrom": {"Si173–O214": 1.65, "O209–C248": 1.21, "O214–C248": 1.34, "O244–C248": 1.32}, "broken_bonds_angstrom": {"C14–O214": 3.9, "Si173–O209": 2.99}}, {"eV_higher": 0.24, "net_spin_moment_mu_B": 1, "new_bonds_angstrom": {"O209–C248": 1.33, "O214–C248": 1.2, "O244–C248": 1.35}, "broken_bonds_angstrom": {"C14–O214": 2.76}}, {"eV_higher": 0.29, "net_spin_moment_mu_B": 1, "new_bonds_angstrom": {"Si173–O208": 1.89, "O209–C248": 1.31, "O214–C248": 1.2, "O244–C248": 1.36}, "broken_bonds_angstrom": {"C14–O214": 2.88}}, {"eV_higher": 0.72, "net_spin_moment_mu_B": 1, "new_bonds_angstrom": {"Si184–O244": 1.96, "Si188–O214": 1.6, "O208–C248": 1.44, "O209–C248": 1.44, "O214–C248": 1.41, "O244–C248": 1.3}, "broken_bonds_angstrom": {"C14–O214": 4.45, "Si188–O244": 3.68}}, {"eV_higher": 1.73, "net_spin_moment_mu_B": 1, "new_bonds_angstrom": {"Si13–O214": 1.7, "O208–C248": 1.37, "O209–C248": 1.36, "O244–C248": 1.37}}, {"eV_higher": 1.88, "net_spin_moment_mu_B": 1, "new_bonds_angstrom": {"Si13–O214": 1.61, "O208–C248": 1.36, "O209–C248": 1.36, "O244–C248": 1.37}, "broken_bonds_angstrom": {"Si13–C14": 2.58}}, {"eV_higher": 1.99, "net_spin_moment_mu_B": 1, "new_bonds_angstrom": {"Si15–O214": 1.83, "O208–C248": 1.37, "O209–C248": 1.36, "O244–C248": 1.38}}]}}, {"charge": "−2", "formation_energy_eV": {"HSE06": 11.54, "HISS": 12.79, "r²SCAN": 10.59}, "in_HSE06": {"net_spin_moment_mu_B": 0, "atoms": [{"atom": "C248", "bonds_angstrom": {"O209": 1.207, "O244": 1.314, "O214": 1.325}, "bond_angles_degrees": [112.3, 123.7, 123.8], "iao_charge": 0.77}, {"atom": "C14", "bonds_angstrom": {"Si27": 1.779, "Si15": 1.796, "Si13": 1.807}, "bond_angles_degrees": [109.5, 114.0, 114.1], "iao_charge": -1.21, "iao_charge_in_the_clean_stack": -0.57}, {"atom": "O214", "bonds_angstrom": {"C248": 1.325, "Si173": 1.646}, "bond_angles_degrees": [124.2], "iao_charge": -0.59, "iao_charge_in_the_clean_stack": -0.66}, {"atom": "Si173", "bonds_angstrom": {"O195": 1.597, "O224": 1.599, "O227": 1.62, "O214": 1.646}, "bond_angles_degrees": [102.6, 106.7, 109.5, 110.5, 113.5, 113.7], "iao_charge": 1.86, "iao_charge_in_the_clean_stack": 1.85}, {"atom": "O209", "bonds_angstrom": {"C248": 1.207}, "iao_charge": -0.54, "iao_charge_in_the_clean_stack": -0.92}], "new_bonds_angstrom": {"Si173–O214": 1.65, "O209–C248": 1.21, "O214–C248": 1.33, "O244–C248": 1.31}, "broken_bonds_angstrom": {"C14–O214": 3.8, "Si173–O209": 3.0}, "largest_move_of_a_host_atom_angstrom": {"within 5 Å": 2.26, "beyond": 0.27}, "included_correction_for_periodic_images_eV": 0.43, "near_atoms_angstrom": {"O214": [-1.09, 0.02, -0.82], "O244": [0.7, -1.24, -0.85], "C248": [-0.15, -0.54, -1.57], "O208": [1.12, 1.5, -0.36], "O235": [1.97, -0.71, 1.53], "Si173": [-1.94, 1.36, -1.27], "O209": [-0.13, -0.5, -2.77], "C14": [-0.34, -0.62, 2.85], "H164": [-1.09, 2.18, 1.7], "Si15": [1.29, 0.12, 2.74], "Si166": [1.55, 2.67, 0.53], "Si188": [1.81, -2.4, -1.22], "O224": [-2.48, 2.11, 0.04], "O195": [-1.14, 2.32, -2.27], "C16": [1.45, 2.03, 2.61], "O228": [-3.21, -0.79, 1.45], "Si13": [-0.35, -2.42, 2.75], "O227": [-3.24, 0.95, -2.14], "Si27": [-1.19, 0.03, 4.28]}}, "change of HSE06's formation energy in a cell of twice the area, eV": 0.08, "higher_forms_without_the_electronic_search": {"HSE06": [{"eV_higher": 0.26, "net_spin_moment_mu_B": 0, "new_bonds_angstrom": {"Si15–O208": 1.75, "O209–C248": 1.32, "O214–C248": 1.19, "O244–C248": 1.34}, "broken_bonds_angstrom": {"C14–O214": 2.98, "Si15–C32": 3.01}}], "r²SCAN": [{"eV_higher": 0.03, "net_spin_moment_mu_B": 0, "new_bonds_angstrom": {"Si173–O214": 1.65, "O209–C248": 1.21, "O214–C248": 1.33, "O244–C248": 1.32}, "broken_bonds_angstrom": {"C14–O214": 3.79, "Si173–O209": 3.01}}, {"eV_higher": 0.07, "net_spin_moment_mu_B": 0, "new_bonds_angstrom": {"Si173–O208": 1.84, "Si173–O214": 1.71, "O209–C248": 1.22, "O214–C248": 1.31, "O244–C248": 1.34}, "broken_bonds_angstrom": {"C14–O214": 3.95, "Si173–O209": 3.25}}, {"eV_higher": 0.3, "net_spin_moment_mu_B": 0, "new_bonds_angstrom": {"Si173–O208": 1.84, "O209–C248": 1.31, "O214–C248": 1.2, "O244–C248": 1.36}, "broken_bonds_angstrom": {"C14–O214": 3.03}}, {"eV_higher": 0.36, "net_spin_moment_mu_B": 0, "new_bonds_angstrom": {"Si15–O208": 1.76, "O209–C248": 1.33, "O214–C248": 1.19, "O244–C248": 1.35}, "broken_bonds_angstrom": {"C14–O214": 2.96, "Si15–C32": 3.04}}, {"eV_higher": 0.47, "net_spin_moment_mu_B": 0, "new_bonds_angstrom": {"O209–C248": 1.33, "O214–C248": 1.19, "O244–C248": 1.35}, "broken_bonds_angstrom": {"C14–O214": 2.89}}, {"eV_higher": 3.9, "net_spin_moment_mu_B": 0, "new_bonds_angstrom": {"Si15–O214": 1.84, "O208–C248": 1.42, "O209–C248": 1.4, "O244–C248": 1.42}}]}}], "to_add_to_HSE06's_formation_energies_eV": {"with C from 4H-SiC that is in equilibrium with the element Si": 0.55, "with Si from amorphous SiO₂ that is in equilibrium with the element O": -8.58}, "charges_tried_and_not_held": {"r²SCAN": {"+4": "a hole lay in the stack's own filled states, wholly or in part", "+3": "a hole lay in the stack's own filled states, wholly or in part"}}, "agreement_of_the_functionals": {"formation_energies_of_one_sign": "5 of 5"}, "run_times": ["r²SCAN relaxation in our DFT code, 40 runs (247 atoms): 31 to 1,523 s each on 16 vCPUs (AMD EPYC, AMD EPYC 9755, Intel Xeon, Intel Xeon 6975P-C, Intel Xeon Platinum 8175M, Intel Xeon Platinum 8375C, Intel Xeon Platinum 8488C).", "search of the defect's forms with the learned potential PET-MAD, 2 runs (247 atoms): 300 to 316 s each on 16 vCPUs (AMD EPYC, Intel Xeon).", "r²SCAN single point with a search for lower states in our DFT code, 7 runs (247 atoms): 78 to 451 s each on 16 vCPUs (AMD EPYC, AMD EPYC 9755, Intel Xeon, Intel Xeon Platinum 8375C).", "r²SCAN rough single points on the proposed forms in our DFT code, 4 runs (247 atoms): 71 to 197 s each on 16 vCPUs (Intel Xeon, Intel Xeon 6975P-C).", "r²SCAN relaxation in our DFT code, 2 runs (247 atoms): 16 to 21 s each on one H100.", "relaxations with a learned potential, and not DFT, 10 runs (247 atoms): 9 to 17 s each on one shared H100.", "HSE06 relaxation in our DFT code, 9 runs (247 atoms): 156 to 1,391 s each on 16 vCPUs (AMD EPYC, AMD EPYC 9755, Intel Xeon, Intel Xeon 6975P-C, Intel Xeon Platinum 8488C).", "HSE06 single point with a search for lower states in our DFT code (247 atoms): 29 s on one H200.", "HSE06 single point with a search for lower states in our DFT code, 7 runs (247 atoms): 789 to 1,618 s each on 16 vCPUs (AMD EPYC, AMD EPYC 9755, Intel Xeon).", "r²SCAN single point with a search for lower states in our DFT code (247 atoms): 10 s on one H100.", "HISS single point with a search for lower states in our DFT code, 5 runs (247 atoms): 872 to 2,410 s each on 16 vCPUs (AMD EPYC, Intel Xeon).", "HISS single point with a search for lower states in our DFT code (247 atoms): 47 s on one H200.", "TASK single point with a search for lower states in our DFT code, 6 runs (247 atoms): 69 to 299 s each on 16 vCPUs (AMD EPYC, Intel Xeon).", "HSE06 relaxation in our DFT code, 4 runs (494 atoms): 605 to 749 s each on 32 vCPUs (AMD EPYC, Intel Xeon).", "HSE06 relaxation in our DFT code, 2 runs (494 atoms): 57 to 66 s each on one H100."]}